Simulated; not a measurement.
{"property": "core-level binding energies and their shifts (XPS)", "surface": "bare β-Ga₂O₃(010)", "species": "SiF4 (silicon tetrafluoride), after a reaction on the surface. It is split into F3Si (bonded to the surface's Ga and O) and F (bonded to the surface's Ga). Within the adsorbate 1 Si–F bond opened. Within the slab 1 Ga–O bond opened.", "structure_from": "r²SCAN+rVV10 in our DFT code relaxed it, after a search with a learned potential. That search was for the whole adsorbate and met this product on the way, so other products may lie lower, and the barrier to it wasn't calculated. In that functional it lies at -2.64 eV from the clean slab and the free adsorbate.", "series": ["Core levels of the products of the adsorption of the compounds SiX4 on bare β-Ga₂O₃(010), changing the ligands", "Core levels of the products of the adsorption of SiF4 on bare oxides, changing the oxide", "Core levels of the products of the adsorption of SiF4 on β-Ga₂O₃(010), changing how the surface is ended"], "slab": "The slab was cut from the bulk crystal, with 6 planes, of which the lowest 2 are held. Its back is bare and relaxed. Here its cell has 48 Ga, 72 O, Si and 4 F in all, on 1.37 nm², which makes 0.73 of the added species per nm². The clean face is metastable, as a rearranged form of a slab of 120 atoms lies about 1.2 eV lower in r²SCAN+rVV10.", "definition": "A binding energy is the energy that takes one electron out of that atom's core shell, with the other electrons relaxed and the nuclei held, as in the main line of an X-ray photoelectron spectrum (XPS). It counts from the clean face's vacuum level, with the substrate's own lines held where they are on the clean face, as spectra are aligned in practice. A measured spectrum counts from the sample's Fermi level, and so lies several eV lower, so it's the distances between the lines here, the substrate's included, that compare with one. A shift is this line less the other, so that a positive one is a higher binding energy. Its initial-state part is the change in the depth of the shell's Kohn–Sham level without a hole, and its final-state part is the rest, which is negative where the hole is better screened. Satellites, multiplets and vibrations are left out.", "method": "Plane-wave PAW DFT in VASP 6.6.1, in r²SCAN, HSE06 and PBEsol, all on that one structure, with a cutoff of 450 eV, real-space projectors, Gaussian smearing of 0.05 eV, the Γ point, and the Coulomb kernel cut off across the vacuum. The PAW files are Ga_d, O, Si_GW and F. Each energy is the difference of two self-consistent total energies, with and without the hole (ΔSCF). The hole is spherical and has no spin, and the rest of the core is frozen. The runs have no spin. The electron leaves the slab. Our own classical correction turns the thin slab, with a hole in every cell, into a thick solid with one hole. It treats the hole as a charge in a layered dielectric (after Komsa and Pasquarello, Phys. Rev. Lett. 110, 095505, 2013), whose permittivity is the slab's own answer to a field in r²SCAN. With a hole the bands' fillings are held, with few or no empty bands, so VASP's warnings of too few bands and of their order are expected. The energy is minimised until a step gains under 3 meV, or for at most 16 steps (twice, if those still gain over 30), in PBEsol from the ground state's orbitals, and then in each other functional from the last one's. That aims at the state which grows out of the ground state, though where the hole pulls an empty level down, electrons can drift into it. Charges are Bader's, from critic2, and count the hole's own. They're only a rough guide to a shift, since a hole makes its atom's basin swell, and the border between two atoms of one element moves easily. So a species' gain of Bader electrons overstates what the hole draws from the slab, most of all where its atom is bonded to the surface. A bond here is a distance within about 0.4 Å of the sum of two covalent radii.", "scale": "The calculation gives only differences, so each functional is made to match one measured line of each element, which no shift depends on: Si 2p3/2 at 107.1 eV in SiH4 gas (our estimate from the 107.3 eV that Ozaki et al., 2016 give for Si 2p, which we take for the doublet's centre); F 1s at 694.31 eV in HF gas (as given by Beach, 1985); Ga 2p3/2 at 1116.4 eV from the Fermi level in gallium (as given by the X-Ray Data Booklet), with HSE06 made to match r²SCAN on GaMe3 gas instead; O 1s at 539.9 eV in H2O gas (as given by Ozaki et al., 2016). ", "known_errors": "Our lab check was on OH, water and small molecules on oxides, half of them on TiO₂. r²SCAN missed 14 measured shifts between two lines of one element in one sample by 0.30 eV on average, or 11% of their mean size (HSE06 by 0.31 eV and PBEsol by 0.29 eV), and by 1.1 at most, and had the right sign in 14 of the 14 of 0.2 eV or more. It missed 4 distances between lines of unlike elements by 0.34 eV on average, or 0.16% (HSE06 by 0.26 eV and PBEsol by 0.53 eV), and by 0.5 at most. That met our own marks. It had no case like this one, with such a species on this sort of substrate, so these values' errors may be larger. The scale of Ga is set in a metallic crystal, and carries over to other materials less well. On such scales r²SCAN's binding energies of gases were off from measurements by -0.1 to +0.1 eV for Sn, -1.2 to -0.3 eV for Ti, -1.1 to -0.3 eV for Cr, +0.3 to +0.4 eV for Fe and +0.2 to +0.9 eV for Co (at most 0.3%), and no other element was tested. A distance between such a line and another element's has that error too, and shifts between like compounds should be surer. On the molecules by which we chose the PAW files, r²SCAN's shifts differed on average from those of all-electron PySCF, whose whole core relaxes, by 0.18 eV for Si (7%; 6 molecules; 0.11 eV in the final-state part alone), 0.03 eV for F (3%; 8 molecules; 0.01 eV in the final-state part alone), 0.04 eV for Ga (2%; 4 molecules; 0.29 eV in the final-state part alone) and 0.03 eV for O (2%; 8 molecules; 0.05 eV in the final-state part alone). In tests on a few insulators and semiconductors, a line moved by 0.03 eV on average and 0.16 at most with the holes twice as far apart, at the same coverage (21 holes, in PBEsol); by 0.03 eV on average and 0.10 at most with a thicker slab (9 holes, in PBEsol); by 0.01 eV on average and 0.08 at most with a finer k-mesh (15 holes, in PBEsol); by 0.03 eV on average and 0.13 at most with a cutoff of 600 eV and exact projectors (9 holes, in r²SCAN). Between our thin slabs of one compound, the distance of the substrate's own lines from each other varies by up to about 0.4 eV (0.7 in SrTiO₃). No shift of a surface species from a free molecule was checked against measurements, and such a one also has the error of the face's vacuum level. The lines are for this coverage, and include the field of the species in the other cells. In three PBEsol tests outside metals, a quarter of the coverage moved a line by 0.14 to 0.37 eV, or 14 to 27% of the species' change to the vacuum level. A line also depends on its structure: bonds 0.02 Å shorter moved one molecule's Hf 4f by 0.22 eV.", "substrate": {"about": "Its own lines are of a hole on one atom near the clean slab's middle, which is only 4 Å under its outermost atoms, moved by their initial-state shifts to the mean of that element's atoms there.", "binding_energy_eV": {"Ga 2p3/2": {"r²SCAN": 1123.11, "HSE06": 1123.21, "PBEsol": 1122.89}, "O 1s": {"r²SCAN": 536.34, "HSE06": 536.29, "PBEsol": 536.42}}, "standard_deviation_of_those_atoms'_levels_in_r²SCAN_eV": {"Ga": 0.11, "O": 0.21}, "electronic_permittivity_in_the_slab's_middle_in_r²SCAN": 3.9, "change_of_the_vacuum_level_from_the_clean_face's_in_r²SCAN_eV": 0.08}, "lines": [{"line": "Si 2p3/2", "atom": "Si1", "which_is": "Si in F3Si, bonded to 3 F, and to O of the surface", "atoms_like_it_with_itself": 1, "bond_lengths_ang": {"F": [1.56, 1.56, 1.63], "surface O": [1.58]}, "height_over_the_clean_face's_outermost_heavy_atom_ang": 1.9, "binding_energy_eV": {"r²SCAN": 110.29, "HSE06": 110.39, "PBEsol": 109.94}, "shifts": [{"from": "free SiF4's Si bonded to 4 F", "eV": {"r²SCAN": -1.59, "HSE06": -1.58, "PBEsol": -1.65}, "initial-state_part_in_r²SCAN_eV": 0.08, "final-state_part_in_r²SCAN_eV": -1.67}], "in_r²SCAN": {"bader_charge_without_and_with_the_hole_e": [3.24, 3.55], "species'_gain_of_bader_electrons_with_the_hole": 0.32, "correction_for_the_hole's_images_already_included_eV": 2.5}}, {"line": "F 1s", "atom": "F2", "which_is": "F, bonded to 2 Ga of the surface", "atoms_like_it_with_itself": 1, "bond_lengths_ang": {"surface Ga": [1.88, 1.94]}, "height_over_the_clean_face's_outermost_heavy_atom_ang": 1.0, "binding_energy_eV": {"r²SCAN": 691.44, "HSE06": 691.38, "PBEsol": 691.38}, "shifts": [{"from": "free SiF4's F bonded to Si", "eV": {"r²SCAN": -3.13, "HSE06": -3.17, "PBEsol": -3.15}, "initial-state_part_in_r²SCAN_eV": -0.48, "final-state_part_in_r²SCAN_eV": -2.65}], "in_r²SCAN": {"bader_charge_without_and_with_the_hole_e": [-0.73, 0.0], "species'_gain_of_bader_electrons_with_the_hole": 0.25, "correction_for_the_hole's_images_already_included_eV": 2.28}}, {"line": "F 1s", "atom": "F3", "which_is": "F in F3Si, bonded to Si, and to Ga of the surface", "atoms_like_it_with_itself": 1, "bond_lengths_ang": {"Si": [1.63], "surface Ga": [2.13]}, "height_over_the_clean_face's_outermost_heavy_atom_ang": 1.4, "binding_energy_eV": {"r²SCAN": 693.88, "HSE06": 693.86, "PBEsol": 693.69}, "shifts": [{"from": "free SiF4's F bonded to Si", "eV": {"r²SCAN": -0.69, "HSE06": -0.69, "PBEsol": -0.84}, "initial-state_part_in_r²SCAN_eV": 1.26, "final-state_part_in_r²SCAN_eV": -1.95}], "in_r²SCAN": {"bader_charge_without_and_with_the_hole_e": [-0.84, -0.05], "species'_gain_of_bader_electrons_with_the_hole": 0.16, "correction_for_the_hole's_images_already_included_eV": 2.41}}, {"line": "F 1s", "atom": "F4", "which_is": "F in F3Si, bonded to Si", "atoms_like_it_with_itself": 2, "bond_lengths_ang": {"Si": [1.56]}, "height_over_the_clean_face's_outermost_heavy_atom_ang": 3.1, "binding_energy_eV": {"r²SCAN": 693.37, "HSE06": 693.35, "PBEsol": 693.25}, "shifts": [{"from": "free SiF4's F bonded to Si", "eV": {"r²SCAN": -1.2, "HSE06": -1.2, "PBEsol": -1.28}, "initial-state_part_in_r²SCAN_eV": 0.04, "final-state_part_in_r²SCAN_eV": -1.24}], "in_r²SCAN": {"bader_charge_without_and_with_the_hole_e": [-0.82, 0.01], "species'_gain_of_bader_electrons_with_the_hole": 0.15, "range_of_the_like_atoms'_initial-state_shifts_from_this_one_eV": [0.0, 0.07], "correction_for_the_hole's_images_already_included_eV": 2.65}}, {"line": "Ga 2p3/2", "atom": "Ga5", "which_is": "surface Ga bonded to 3 O, and to F of the species", "atoms_like_it_with_itself": 1, "bond_lengths_ang": {"O": [1.76, 1.82, 1.87], "species F": [1.94]}, "height_over_the_clean_face's_outermost_heavy_atom_ang": -0.1, "binding_energy_eV": {"r²SCAN": 1123.26, "HSE06": 1123.36, "PBEsol": 1123.08}, "shifts": [{"from": "the substrate's own line", "eV": {"r²SCAN": 0.16, "HSE06": 0.15, "PBEsol": 0.18}, "initial-state_part_in_r²SCAN_eV": -0.05, "final-state_part_in_r²SCAN_eV": 0.21}], "in_r²SCAN": {"bader_charge_without_and_with_the_hole_e": [1.91, 2.31], "correction_for_the_hole's_images_already_included_eV": 2.16}}, {"line": "Ga 2p3/2", "atom": "Ga6", "which_is": "surface Ga bonded to 3 O, and to F of the species", "atoms_like_it_with_itself": 2, "bond_lengths_ang": {"O": [1.74, 1.8, 1.86], "species F": [2.13]}, "height_over_the_clean_face's_outermost_heavy_atom_ang": -0.3, "binding_energy_eV": {"r²SCAN": 1123.61, "HSE06": 1123.71, "PBEsol": 1123.38}, "shifts": [{"from": "the substrate's own line", "eV": {"r²SCAN": 0.5, "HSE06": 0.49, "PBEsol": 0.49}, "initial-state_part_in_r²SCAN_eV": 0.42, "final-state_part_in_r²SCAN_eV": 0.08}], "in_r²SCAN": {"bader_charge_without_and_with_the_hole_e": [1.87, 2.25], "range_of_the_like_atoms'_initial-state_shifts_from_this_one_eV": [0.0, 0.13], "correction_for_the_hole's_images_already_included_eV": 2.15}}, {"line": "O 1s", "atom": "O7", "which_is": "surface O bonded to Ga, and to Si of the species", "atoms_like_it_with_itself": 1, "bond_lengths_ang": {"Ga": [1.83], "species Si": [1.58]}, "height_over_the_clean_face's_outermost_heavy_atom_ang": 0.7, "binding_energy_eV": {"r²SCAN": 538.07, "HSE06": 538.07, "PBEsol": 538.03}, "shifts": [{"from": "the substrate's own line", "eV": {"r²SCAN": 1.73, "HSE06": 1.78, "PBEsol": 1.6}, "initial-state_part_in_r²SCAN_eV": 0.82, "final-state_part_in_r²SCAN_eV": 0.91}], "in_r²SCAN": {"bader_charge_without_and_with_the_hole_e": [-1.48, -0.83], "correction_for_the_hole's_images_already_included_eV": 2.34}}, {"line": "Ga 2p3/2", "atom": "Ga8", "which_is": "surface Ga bonded to 5 O", "atoms_like_it_with_itself": 1, "bond_lengths_ang": {"O": [1.89, 1.91, 1.94, 1.97, 2.06]}, "height_over_the_clean_face's_outermost_heavy_atom_ang": -1.7, "binding_energy_eV": {"r²SCAN": 1123.87, "HSE06": 1124.03, "PBEsol": 1123.61}, "shifts": [{"from": "the substrate's own line", "eV": {"r²SCAN": 0.76, "HSE06": 0.81, "PBEsol": 0.72}, "initial-state_part_in_r²SCAN_eV": 0.74, "final-state_part_in_r²SCAN_eV": 0.02}], "in_r²SCAN": {"bader_charge_without_and_with_the_hole_e": [1.95, 2.32], "correction_for_the_hole's_images_already_included_eV": 2.05}}], "agreement_of_the_functionals": {"shifts_whose_sign_they_agree_on": 8, "shifts_whose_sign_they_disagree_on": 0, "their_mean_span": "0.08 eV, or 7% of the shifts' mean size"}, "clean_face's_top_atoms'_binding_energies_in_r²SCAN_eV": ["O bonded to 2 Ga, 0.0 Å deep: 535.48", "Ga bonded to 3 O, 0.4 Å deep: 1123.61", "O bonded to 3 Ga, 0.0 Å deep: 536.66", "Ga bonded to 4 O, 0.4 Å deep: 1123.31", "Ga bonded to 6 O, 1.5 Å deep: 1123.10", "O bonded to 4 Ga, 1.7 Å deep: 536.50", "Ga bonded to 4 O, 1.5 Å deep: 1122.93", "O bonded to 3 Ga, 1.7 Å deep: 536.18"], "structure": {"about": "In Å, with z along the outward normal. The atoms with lines are numbered, and the rest of the species and the slab's nearest atoms follow.", "cell_ang": [[11.595, 0.0, 0.0], [-2.913, 11.854, 0.0], [0.0, 0.0, 21.0]], "atoms": ["Si1 0.00 0.00 0.00", "F2 -3.70 -1.03 -0.91", "F3 1.12 -1.06 -0.53", "F4 -0.77 -0.77 1.12", "Ga5 -4.80 -2.16 -2.05", "Ga6 0.89 -2.34 -2.21", "O7 -0.90 0.46 -1.21", "Ga8 0.88 0.87 -3.63", "F 0.82 1.15 0.66", "O -0.72 -2.95 -1.96", "O -6.44 -2.76 -1.85", "O 2.43 -3.24 -2.00", "O -3.40 -3.32 -2.09", "Ga -2.51 -0.02 -1.94", "O 0.91 -1.02 -3.51", "O -4.81 -0.97 -3.50", "O -0.45 0.88 -5.00", "O 0.78 2.80 -3.51", "O 2.19 1.07 -5.09", "O 2.10 1.23 -2.02", "O -3.65 1.37 -2.06", "Ga 0.71 0.92 -6.54", "O -2.12 -0.94 -3.46", "Ga 2.25 3.12 -2.36", "Ga 0.85 -2.01 -5.13", "O 0.95 -4.92 -3.68", "Ga -4.91 -1.98 -5.07", "Ga -1.89 -2.91 -3.40", "Ga 2.29 -5.07 -2.36", "Ga -7.57 -2.85 -3.30", "Ga 2.47 3.05 -5.25", "Ga 3.72 0.42 -2.28", "Ga -3.55 -5.12 -2.39"]}, "run_times": ["the ground state of a slab in VASP, in PBEsol and then r²SCAN and then HSE06, with its answer to a field (125 atoms): 1,990 s on 16 vCPUs (Intel Xeon).", "a core hole of a slab in VASP, in PBEsol and then r²SCAN and then HSE06, 8 runs (125 atoms): 1,624 to 2,775 s each on 16 vCPUs (AMD EPYC, Intel Xeon)."]}